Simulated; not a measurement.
{"formula": "K2Sr2UO6", "space_group": "C2/m", "property": "refractive index and optical absorption", "method": {"name": "r²SCAN by independent particles, moved to HSE06's gap, without excitons, local fields, phonons or spin–orbit coupling", "program": "dft", "known_error": "In our tests on 54 crystals with direct gaps over 1.2 eV, it missed the refractive index measured below the gap by 3% on average, while Abbe numbers were about a quarter too high, and absorption near the edge was often only half the measured."}, "notes": ["The onsets share the error of HSE06's gap. In our three tests on gaps that end in an empty f level, HSE06 without spin–orbit coupling lay 0 to 1.1 eV above the measured optical gap.", "Coordinates of k are in the reciprocal axes of the conventional cell.", "The remaining notes are on the crystal's structure and ground state.", "Where empty 5f levels set the gap, that in r²SCAN can be far narrower than a hybrid functional's, and we haven't tested it against measurement.", "With spin–orbit coupling a gap in r²SCAN is usually too narrow, so it needn't be nearer the real one than the gap without."], "caution": "Some of these results are doubtful; see the notes after them.", "values": {"refractive_index_at_long_wavelengths": 1.75, "electronic_permittivity": 3.06, "refractive_index_at_589_nm": 1.78, "refractive_index_at_589_nm_by_polarisation": {"perpendicular to the ab plane": 1.72, "along a": 1.79, "along b": 1.82}, "birefringence_at_long_wavelengths": 0.086, "birefringence_at_589_nm": 0.094, "abbe_number": 35, "onset_of_direct_absorption_at_1_per_μm_eV": 4.86, "onset_above_band_gap_eV": 0.6, "onset_of_direct_absorption_at_10_per_μm_eV": 5.18, "direct_absorption_at_589_nm_per_μm": 0, "efficiency_of_an_ideal_solar_cell_0.5_μm_thick_by_direct_absorption_percent": 0.0}, "structure": {"cell": {"a": 6.345, "b": 10.649, "c": 6.563, "beta": 108.35}, "sites": [["K", "4g", 0, 0.1695, 0], ["Sr", "4h", 0, 0.3375, 0.5], ["U", "2c", 0, 0, 0.5], ["O", "4i", 0.2139, 0, 0.3155], ["O", "8j", 0.1966, 0.1471, 0.6789]], "relaxed_in": "r²SCAN", "starting_structure": "a calculated one from the Alexandria database"}, "ground_state": {"method": "r²SCAN", "program": "dft", "energy_above_hull_meV_per_atom": 28, "magnetic_order": "none"}, "notes_on_the_results": {"notes": ["Every transition is moved up by 1.64 eV, which makes the least direct gap 4.28 eV, as in HSE06. That is also its band gap, to within 0.02 eV.", "The transition across r²SCAN's least direct gap, at a point near k = (0.37, 1, −0.12), is forbidden or nearly so: its Kane energy 2|p|²/m is under 0.01 eV. No transition at that point up to 3.0 eV higher has a mean Kane energy of 1 eV.", "Direct absorption that is under 1 per μm, but can still matter in a thick piece, begins at the least direct gap of 4.28 eV.", "Some polarisation reaches 1 per μm at 4.28 eV, but from 4.37 to 4.83 eV none does, and only at 5.14 eV do they all. The first polarisation lies along b and the last at 13° from c, 90° apart. In between, the strongest absorption falls back to 0.21 per μm, at 4.62 eV.", "Up to 11 eV, the mean ε₂, smoothed by 0.1 eV, has peaks of 2.9 at 5.7 eV, 1.5 at 6.7 eV, 4.5 at 7.6 eV and 4.0 at 8.7 eV.", "With an empty 5f shell, the real absorption can begin far under HSE06's gap. UO₃'s begins about 1 eV under it (Wei et al., Chem. Sci. 16, 6744, 2025), and uranyl salts absorb from 2.5 eV (Skrodzki et al., Sci. Rep. 8, 11629, 2018), though our HSE06 gives UO₂F₂ a gap of 5.0 eV. If p, d or f levels of uranium form a band edge, spin–orbit coupling mixes them, which can brighten a weak or forbidden transition, though not one that parity forbids, and can shrink the spread between polarisations. r²SCAN misplaces the f levels of uranium, so the transitions from or to them are unreliable.", "Spin–orbit coupling, which is left out, narrows the least direct gap by 0.36 eV, and may move the onsets by as much.", "A weaker band lies below the main absorption, and the onset at 1 per μm may be either's."]}, "run_times": {"this_property": ["HSE06 single point with band energies (11 atoms, 45 k-points, bands at 7 k-points): 67 s on 16 vCPUs (Intel Xeon).", "r²SCAN single point with independent-particle optics (11 atoms, 84 k-points, 108 bands, k·p interpolation between the k-points): 27 s on 4 vCPUs (AMD EPYC).", "r²SCAN single point with independent-particle optics (11 atoms, 84 k-points, 1 k-point for the optics, 43 empty bands): 11 s on 4 vCPUs (AMD EPYC).", "Together these used 20 vCPU-minutes."]}}